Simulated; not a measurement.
{"formula": "Ni2Si(P2O7)2", "space_group": "C2/c", "property": "surface energy and band edges", "of": {"face": "(2 0 1)", "termination": "half a plane of O, with O at 0.35 Å, half a plane of O at 1.15 Å and P at 1.26 Å beneath it as cut"}, "method": {"name": "r²SCAN+U (U = 2.4 eV on Ni) on a slab, with HSE06 for the band edges that are marked so", "program": "dft"}, "notes": ["The cut isn't flat, but goes round some atoms.", "The cut breaks 9.9 Ni–O (1.97 to 2.24 Å) and 2.5 Si–O (1.60 Å) bonds per nm², for the two new faces together.", "With a U, the d or f electrons at a face may have several states, and no other was sought.", "The slab is bare and stoichiometric. A learned potential (PET-OMat) chose its cut and starting positions, from which r²SCAN+U relaxed it, with its middle held.", "The remaining notes are on the crystal's structure and ground state.", "In our tests on oxides of divalent Mn or Ni, the gap in r²SCAN with a U was mostly too narrow, by up to 1.8 eV.", "r²SCAN+U can choose the wrong magnetic order, or give one to a crystal that really has none."], "caution": "Some of these results are doubtful; see the notes after them.", "structure": {"cell": {"a": 16.93, "b": 4.91, "c": 12.22, "beta": 103.63}, "sites": [["Ni", "8f", 0.2476, 0.1498, 0.129], ["Si", "4e", 0, 0.8385, 0.25], ["P", "8f", 0.1267, 0.3683, 0.6365], ["P", "8f", 0.1365, 0.1663, 0.4158], ["O", "8f", 0.0456, 0.353, 0.6776], ["O", "8f", 0.0642, 0.0299, 0.3318], ["O", "8f", 0.0955, 0.2172, 0.5186], ["O", "8f", 0.1442, 0.3404, 0.1201], ["O", "8f", 0.1544, 0.4305, 0.3678], ["O", "8f", 0.1946, 0.1968, 0.7073], ["O", "8f", 0.2056, 0.0318, 0.9553]], "relaxed_in": "r²SCAN+U (U = 2.4 eV on Ni)", "starting_structure": "a measured one from the Crystallography Open Database", "slab": {"atoms": 126, "thickness_A": 18.4, "surface_cell": {"a": 4.91, "b": 16.61, "gamma": 98.5}}}, "values": {"surface_energy_J_per_m2": null, "ionisation_energy_eV": null, "electron_affinity_eV": null}, "ground_state": {"method": "r²SCAN+U", "program": "dft", "energy_above_hull_meV_per_atom": 1, "magnetic_order": "antiferromagnetic"}, "notes_on_the_results": {"notes": ["The slab, or the cell that it's set against, may not have kept the crystal's state of spins and orbitals, since the slab has under a quarter of that cell's gap. So its figures are unreliable, and none is given as a value."], "on_the_method": {"known_error": "None applies, since it gives no value."}}, "run_times": {"this_property": ["The learned potential PET-OMat, first guess at the structure, which DFT may not use (42 atoms): 16 s on 4 vCPUs (Intel Xeon).", "The learned potential PET-OMat, screening and relaxations of candidate slabs, 4 runs: from 4.1 min (at most 96 atoms, 1 face) to 15 min (at most 200 atoms, 8 faces) on 16 vCPUs (AMD EPYC), summing to 30 min.", "r²SCAN+U relaxation in a fixed cell, 6 runs (spin-polarised, cell with vacuum): from 62 s (42 atoms, 8 k-points, 7 steps) to 17 min (210 atoms, 4 k-points, 11 steps) on 16 vCPUs (Intel Xeon), summing to 31 min.", "r²SCAN+U single point, 11 runs (spin-polarised): from 23 s (42 atoms, 6 k-points, cell with vacuum) to 5.8 min (126 atoms, 12 k-points, cell with vacuum) on 16 vCPUs (Intel Xeon), summing to 21 min.", "r²SCAN+U single point with band energies, 5 runs (spin-polarised): from 16 s (42 atoms, 15 k-points, bands at 1 k-point) to 14 min (210 atoms, 6 k-points, bands at 17 k-points, cell with vacuum) on 16 vCPUs (Intel Xeon), summing to 25 min.", "HSE06 single point with band energies (42 atoms, 15 k-points, bands at 1 k-point, spin-polarised): 95 s on 16 vCPUs (AMD EPYC).", "HSE06 single point, 2 runs (spin-polarised, cell with vacuum): 1.8 min (42 atoms, 6 k-points) and 8.4 min (84 atoms, 4 k-points) on 16 vCPUs (Intel Xeon).", "Together these used 32 vCPU-hours.", "These runs were for 3 cuts of its faces together."]}}